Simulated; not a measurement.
{"title": "The residual resistivity of Cu (fcc) with Ar on sites of Cu, 2.9 for each 100 of all its sites", "composition, at.%": {"Cu": 97.1, "Ar": 2.9}, "the perfect crystal": "Cu (fcc), Fm-3m (225)", "series": ["The residual resistivity of Cu (fcc) with Ar on sites of Cu", "The residual resistivity of Cu (fcc) with defects, about 3 for each 100 of all the crystal's sites", "The residual resistivity of metals with Ar on sites of the host, about 3 for each 100 of all the crystal's sites"], "method": "The Kubo–Greenwood formula, summed by our own script on the levels and velocities of plane-wave PAW DFT in VASP 6.6.1, in r²SCAN, PBEsol and LDA, all on structures that PBEsol relaxed at 400 eV on 2×2×2 k-points. Each method has one self-consistent run on each cell, on 8 other inequivalent k-points, at 400 eV, with a Gaussian smearing of 0.1 eV and the PBE PAW datasets Ar and Cu. The runs have no spin, and no moments were tried. A periodic cell conducts perfectly by itself, so each one's conductivity, as a mean over directions, was summed with an added scattering rate η of 0.1 to 0.5 eV (a Lorentzian's half width), and fitted to 1/(ρ + aη) + cη. The result is the cells' mean ρ, and the extrapolation is our own. The atoms are at rest, so it leaves out phonons, as well as grain boundaries, surfaces, spin–orbit coupling and localisation beyond the cell.", "structures found by": "Three supercells of different shapes each had 208 Cu sites. In each, 6 random Cu atoms were replaced by Ar. Each cell was shaken and relaxed on the learned potential PET-MAD, and PBEsol then relaxed its atoms and its cell. The disorder is frozen in, and wasn't annealed. We didn't calculate whether the crystal would hold so much, or would hold it in this form, so a real film may instead have other defects, clusters or a second phase.", "our tests": "We compared about 680 of our results with about 3 defects for each 100 sites, in PBEsol, with the dilute limit by another method and program, which they needn't match exactly. In hosts with ample carriers, about 530 defects with no spin gave a median of 0.99 times that limit, with four fifths between 0.78 and 1.22 times, and all between 0.3 and 2.5. Another 70 weak scatterers, whose limit is under 5 µΩ·cm, gave 0.8 to 2.3 times, and 34 that were run with spin 0.2 to 1.9. In semimetals and other hosts with few carriers, 46 gave 0.1 to 3.3 times. That leaves out the cases that we call unresolved and ten whose guests lay in another place, and no larger amount was compared. The functionals share these errors, so their spread is no bound on them.", "lab check": "This method narrowly passed its lab check on crystals. r²SCAN (or PBEsol, for three with moments) was off by a factor of 1.32 on average, where our limit for passing is 1.35, against the measured residual resistivities of 21 crystals with 2 to 26% of vacancies or solutes. It gave 0.6 to 1.3 times the measured value, but 3.5 times for one nitride whose perfect crystal is unstable. It put in the right order all ten pairs that differ only in amount, and whose measured values differ by over 20%. None had interstitials or exchanged atoms, and none was of NiAl, TiN, Ru, Mo, Rh or Ir.", "doubts": ["Some of these results are doubtful; see the notes after them."], "results": {"r²SCAN": {"the residual resistivity, in µΩ·cm": 14.7, "the same from each cell alone, µΩ·cm": [17.7, 14.2, 12.3], "the same from η of 0.2 to 0.6 eV, µΩ·cm": 15.9, "the same for the perfect crystal, which should give zero, µΩ·cm": 0.0, "states at the Fermi level, per eV and atom": 0.28, "the perfect crystal's states there": 0.29}, "PBEsol": {"the residual resistivity, in µΩ·cm": 14.5, "the same from each cell alone, µΩ·cm": [17.3, 14.1, 12.1], "the same from η of 0.2 to 0.6 eV, µΩ·cm": 15.6, "the same for the perfect crystal, which should give zero, µΩ·cm": 0.0, "states at the Fermi level, per eV and atom": 0.3, "the perfect crystal's states there": 0.31}, "LDA": {"the residual resistivity, in µΩ·cm": 14.4, "the same from each cell alone, µΩ·cm": [17.1, 14.0, 12.2], "the same from η of 0.2 to 0.6 eV, µΩ·cm": 15.5, "the same for the perfect crystal, which should give zero, µΩ·cm": 0.0, "states at the Fermi level, per eV and atom": 0.29, "the perfect crystal's states there": 0.31}}, "the methods' range, as % of their mean": 2, "the resistivity over the number of defects for each 100 of all the sites, µΩ·cm": {"r²SCAN": 5.1, "PBEsol": 5.0, "LDA": 5.0}, "each element's rough share of the states at the Fermi level within the atoms' spheres, in r²SCAN, %": {"Cu": 99, "Ar": 1}, "the relaxed cells, in PBEsol": {"density, g/cm³": 8.86, "the perfect crystal's density, g/cm³": 9.37, "swelling over the perfect crystal with as many sites, % by volume (unsure by 0.5 points or more)": 4.6, "the largest principal strain of any cell against the perfect crystal, at equal volumes, % (unsure by up to 2 points)": 6.2, "rms move of the atoms from their sites, Å": 0.32, "shortest and typical distance from an atom of the first element to the nearest of the second, Å": {"Ar–Ar": [2.65, 2.91], "Ar–Cu": [2.39, 2.52], "Cu–Cu": [2.25, 2.47]}}, "the first cell": {"vectors, Å": [[3.623, -9.058, 9.021], [3.644, -7.221, -10.809], [12.586, 5.372, -0.026]], "atoms, Å": [["Ar", 14.62, 0.35, -3.28], ["Ar", 10.86, -7.23, 7.16], ["Ar", 3.2, -2.39, -1.68], ["Ar", 10.78, 1.8, 1.92], ["Ar", 3.56, -0.02, -0.35], ["Ar", 3.44, -1.95, 1.46], ["Cu", 16.18, -3.52, -8.72], ["Cu", 16.3, -5.5, -7.06], ["Cu", 16.21, -7.27, -5.38], ["Cu", 14.48, -10.87, -3.57], ["Cu", 16.2, -9.0, -3.58], ["Cu", 18.01, -7.22, -3.61], ["Cu", 14.51, -12.55, -1.7], ["Cu", 16.28, -10.79, -1.77], ["Cu", 17.99, -8.95, -1.76], ["Cu", 10.94, -5.41, -9.02], ["Cu", 12.59, -3.48, -8.98], ["Cu", 14.4, -1.74, -8.96], ["Cu", 9.11, -9.1, -7.18], ["Cu", 10.88, -7.29, -7.15], ["Cu", 12.54, -5.45, -7.08], ["Cu", 14.34, -3.51, -7.04], ["Cu", 9.07, -10.89, -5.41], ["Cu", 10.88, -9.1, -5.38], ["Cu", 12.63, -7.28, -5.36], ["Cu", 14.41, -5.46, -5.39], ["Cu", 16.2, -3.66, -5.4], ["Cu", 9.06, -12.65, -3.6], ["Cu", 10.84, -10.86, -3.59], ["Cu", 12.66, -9.08, -3.58], ["Cu", 14.42, -7.24, -3.58], ["Cu", 16.22, -5.45, -3.62], ["Cu", 8.95, -14.32, -1.75], ["Cu", 10.87, -12.68, -1.77], ["Cu", 12.67, -10.85, -1.78], ["Cu", 14.45, -9.04, -1.78], ["Cu", 16.21, -7.2, -1.79], ["Cu", 14.45, -10.79, 0.03], ["Cu", 16.23, -9.01, 0.02], ["Cu", 18.02, -7.21, 0.03], ["Cu", 5.24, -7.08, -8.92], ["Cu", 7.25, -5.4, -8.95], ["Cu", 9.07, -3.59, -8.99], ["Cu", 5.42, -9.05, -7.09], ["Cu", 7.28, -7.23, -7.2], ["Cu", 9.09, -5.45, -7.23], ["Cu", 10.85, -3.62, -7.21], ["Cu", 12.61, -1.76, -7.18], ["Cu", 14.4, 0.04, -7.16], ["Cu", 5.49, -10.87, -5.37], ["Cu", 7.29, -9.09, -5.45], ["Cu", 9.07, -7.3, -5.43], ["Cu", 10.8, -5.48, -5.38], ["Cu", 12.59, -3.63, -5.37], ["Cu", 14.39, -1.77, -5.34], ["Cu", 7.28, -10.88, -3.6], ["Cu", 9.07, -9.1, -3.62], ["Cu", 10.84, -7.29, -3.61], ["Cu", 12.62, -5.46, -3.6], ["Cu", 14.41, -3.64, -3.62], ["Cu", 7.22, -12.58, -1.76], ["Cu", 9.08, -10.89, -1.78], ["Cu", 10.86, -9.09, -1.8], ["Cu", 12.63, -7.26, -1.81], ["Cu", 14.41, -5.44, -1.82], ["Cu", 16.24, -3.67, -1.82], ["Cu", 7.2, -14.34, 0.08], ["Cu", 9.08, -12.63, 0.05], ["Cu", 10.88, -10.87, 0.0], ["Cu", 12.64, -9.05, -0.01], ["Cu", 14.42, -7.23, -0.02], ["Cu", 16.22, -5.43, -0.01], ["Cu", 12.69, -10.86, 1.78], ["Cu", 14.42, -9.04, 1.76], ["Cu", 16.22, -7.22, 1.78], ["Cu", 3.58, -7.15, -7.08], ["Cu", 5.49, -5.4, -7.21], ["Cu", 7.31, -3.62, -7.25], ["Cu", 5.49, -7.26, -5.42], ["Cu", 7.31, -5.47, -5.44], ["Cu", 9.06, -3.66, -5.46], ["Cu", 10.83, -1.82, -5.44], ["Cu", 12.56, 0.02, -5.46], ["Cu", 5.5, -9.1, -3.63], ["Cu", 7.3, -7.33, -3.65], ["Cu", 9.04, -5.51, -3.64], ["Cu", 10.79, -3.71, -3.64], ["Cu", 12.55, -1.88, -3.62], ["Cu", 5.44, -10.82, -1.78], ["Cu", 7.31, -9.12, -1.81], ["Cu", 9.08, -7.32, -1.83], ["Cu", 10.83, -5.49, -1.83], ["Cu", 12.59, -3.67, -1.83], ["Cu", 14.41, -1.96, -1.77], ["Cu", 7.27, -10.84, 0.03], ["Cu", 9.09, -9.09, 0.0], ["Cu", 10.84, -7.28, -0.02], ["Cu", 12.6, -5.45, -0.03], ["Cu", 14.4, -3.68, -0.01], ["Cu", 7.27, -12.61, 1.85], ["Cu", 9.08, -10.85, 1.8], ["Cu", 10.87, -9.07, 1.79], ["Cu", 12.6, -7.24, 1.74], ["Cu", 14.38, -5.42, 1.75], ["Cu", 16.22, -3.65, 1.76], ["Cu", 12.67, -9.06, 3.54], ["Cu", 14.38, -7.23, 3.45], ["Cu", 16.14, -5.38, 3.49], ["Cu", 3.74, -5.41, -5.47], ["Cu", 5.59, -3.63, -5.53], ["Cu", 7.31, -1.84, -5.51], ["Cu", 3.74, -7.33, -3.63], ["Cu", 5.54, -5.52, -3.65], ["Cu", 7.29, -3.68, -3.68], ["Cu", 9.06, -1.88, -3.68], ["Cu", 10.81, -0.04, -3.67], ["Cu", 12.36, 1.94, -3.82], ["Cu", 5.57, -7.39, -1.83], ["Cu", 7.32, -5.57, -1.85], ["Cu", 9.01, -3.74, -1.84], ["Cu", 10.75, -1.99, -1.85], ["Cu", 12.38, -0.23, -1.76], ["Cu", 5.47, -9.05, 0.01], ["Cu", 7.33, -7.35, 0.0], ["Cu", 9.07, -5.54, -0.01], ["Cu", 10.78, -3.7, -0.02], ["Cu", 12.57, -1.91, -0.01], ["Cu", 14.41, -0.11, -0.03], ["Cu", 5.45, -10.78, 1.79], ["Cu", 7.28, -9.07, 1.81], ["Cu", 9.09, -7.3, 1.81], ["Cu", 10.82, -5.47, 1.78], ["Cu", 12.57, -3.65, 1.77], ["Cu", 14.42, -1.91, 1.77], ["Cu", 7.25, -10.81, 3.62], ["Cu", 9.08, -9.07, 3.59], ["Cu", 10.86, -7.26, 3.6], ["Cu", 12.59, -5.43, 3.53], ["Cu", 14.36, -3.61, 3.54], ["Cu", 12.76, -7.26, 5.29], ["Cu", 14.3, -5.35, 5.29], ["Cu", 16.1, -3.54, 5.28], ["Cu", 5.42, -12.52, 3.54], ["Cu", 3.98, -3.61, -3.87], ["Cu", 5.57, -1.83, -3.73], ["Cu", 7.32, -0.1, -3.76], ["Cu", 3.92, -5.69, -1.75], ["Cu", 5.63, -3.78, -1.85], ["Cu", 7.32, -1.88, -1.91], ["Cu", 9.12, -0.13, -1.87], ["Cu", 10.84, 1.79, -1.81], ["Cu", 15.95, -5.21, 7.02], ["Cu", 3.65, -7.28, 0.03], ["Cu", 5.63, -5.63, 0.02], ["Cu", 7.32, -3.82, 0.0], ["Cu", 8.95, -1.95, -0.01], ["Cu", 10.65, -0.25, -0.02], ["Cu", 12.43, 1.4, 0.14], ["Cu", 5.46, -7.29, 1.81], ["Cu", 7.32, -5.55, 1.83], ["Cu", 9.02, -3.71, 1.81], ["Cu", 10.75, -1.9, 1.81], ["Cu", 12.61, -0.29, 1.86], ["Cu", 5.43, -9.01, 3.58], ["Cu", 7.24, -7.26, 3.58], ["Cu", 9.06, -5.47, 3.61], ["Cu", 10.8, -3.64, 3.58], ["Cu", 12.57, -1.89, 3.64], ["Cu", 14.39, -0.09, 3.61], ["Cu", 5.24, -10.72, 5.29], ["Cu", 7.22, -9.03, 5.37], ["Cu", 8.97, -7.27, 5.31], ["Cu", 10.85, -5.36, 5.32], ["Cu", 12.58, -3.6, 5.41], ["Cu", 14.36, -1.79, 5.38], ["Cu", 12.77, -5.33, 7.23], ["Cu", 14.35, -3.44, 7.19], ["Cu", 13.54, 1.89, -1.76], ["Cu", 5.56, -0.17, -1.98], ["Cu", 3.89, -4.08, 0.02], ["Cu", 5.79, -2.01, -0.06], ["Cu", 7.27, -0.1, 0.05], ["Cu", 9.07, 1.8, -0.02], ["Cu", 10.84, 3.75, -0.03], ["Cu", 3.62, -5.51, 1.87], ["Cu", 5.57, -3.8, 1.83], ["Cu", 7.23, -1.94, 1.88], ["Cu", 8.92, -0.15, 1.84], ["Cu", 3.61, -7.22, 3.59], ["Cu", 5.44, -5.48, 3.61], ["Cu", 7.26, -3.69, 3.63], ["Cu", 9.01, -1.89, 3.64], ["Cu", 10.77, -0.16, 3.72], ["Cu", 5.42, -7.21, 5.37], ["Cu", 7.24, -5.42, 5.37], ["Cu", 9.03, -3.66, 5.42], ["Cu", 10.78, -1.87, 5.47], ["Cu", 5.15, -8.88, 7.1], ["Cu", 7.24, -7.11, 7.09], ["Cu", 8.96, -5.35, 7.23], ["Cu", 0.95, -1.86, 0.07], ["Cu", 5.44, 1.91, 0.14], ["Cu", 1.64, -3.77, 1.85], ["Cu", 5.59, 0.01, 1.87], ["Cu", 3.63, -3.72, 3.65], ["Cu", 3.62, -5.45, 5.41], ["Cu", 3.55, -7.1, 7.22], ["Cu", 19.74, -10.67, -1.78]]}, "notes_on_the_results": {"doubts": ["In the relaxation up to 26% of a cell's atoms on sites moved by over 0.6 Å, so the lattice has partly rebuilt itself, and the name says only how it began.", "A cell changed its shape by 6%, which a film's surroundings might not allow."]}, "run_times": ["relaxations with the learned potential PET-MAD, and not DFT, 4 runs (208 atoms): 42 to 186 s each on 4 vCPUs (AMD EPYC).", "PBEsol relaxation, in VASP, 5 runs (208 atoms): 903 to 9,770 s each on 32 vCPUs (AMD EPYC, Intel Xeon).", "r²SCAN single point with optical matrix elements, in VASP, 6 runs (208 atoms): 2,275 to 6,136 s each on 32 vCPUs (AMD EPYC, Intel Xeon).", "PBEsol single point with optical matrix elements, in VASP, 6 runs (208 atoms): 2,152 to 6,240 s each on 32 vCPUs (AMD EPYC, Intel Xeon).", "LDA single point with optical matrix elements, in VASP, 6 runs (208 atoms): 2,284 to 4,308 s each on 32 vCPUs (AMD EPYC, Intel Xeon)."]}